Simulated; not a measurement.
{"reaction": "Ru(CO)4(py) → Ru(CO)3(py) + CO", "what": "Loss of CO from tetracarbonyl(pyridine)ruthenium as a neutral molecule, in the gas", "ligands": {"CO": "carbonyl", "py": "pyridine"}, "about": "Each species is calculated as one uncharged molecule in vacuum, in its lowest form found, whatever its form in a real solid, liquid or vapour. Molecules are chosen to fill series, and some have never been made.", "series": ["Loss of CO from Ru(CO)4Z (Z neutral) as a neutral molecule, in the gas"], "method": {"program": "The DFT code, in Gaussian basis sets, with all electrons and scalar relativity (X2C).", "structures": "Shapes, conformers and spins were searched with the learned potential OrbMol-v2. The lowest few of each spin were then relaxed in PBE0-D3(BJ), which also gave the harmonic vibrations. That used x2c-TZVPPall on C and H, and the energies' basis on other atoms.", "energies": "Single points on those structures, each with a search for lower electronic states, in x2c-TZVPPall (quadruple zeta from K on) with added diffuse functions, and with no counterpoise correction. Open shells are unrestricted, and so is a singlet where that lowers it. Each species has the spin that is lowest in ωB97M-V, which is the main method. ωB97M(2) is a double hybrid. Its second-order term can fail badly for a partly filled d shell, above all in the first row.", "CCSD(T)": "On restricted Hartree–Fock orbitals, in x2c-TZVPPall, plus MP2's change on going to x2c-QZVPPall with added diffuse functions. Hf to Hg instead have cc-pwCVTZ-PP and cc-pwCVQZ-PP, with core potentials. The valence is correlated, with any shells just under it, and the rest is frozen. It isn't extrapolated to a complete basis.", "thermal_terms": "An ideal gas at 1 bar, of rigid rotors with PBE0-D3(BJ)'s unscaled harmonic vibrations. The entropy of modes under about 100 cm⁻¹ is damped by Grimme's formula. Only one conformer counts, so entropies and free energies of floppy molecules are rough. All the methods share these terms, and the spin–orbit shift.", "charges_and_bond_orders": "Intrinsic charges and spin populations come from the DFT code's own form of intrinsic atomic orbitals, and bond orders are Wiberg–Mayer indices in similar orbitals.", "spin_orbit_coupling": "Its shift is that of self-consistent two-component PBE0, in a triple-zeta basis with spin–orbit core potentials on heavy atoms. A light degenerate radical has its first-order lowering instead, and a free F, Cl or Br atom has its hydride's shift plus that lowering (an atom's from the DFT code's built-in PBE atom)."}, "check_against_measurements": "On 25 measured binding enthalpies of neutral ligands (mostly CO on transition metals, and amines and ethers on group 13), ωB97M-V is off by a mean of 13 kJ/mol (12%), and misses the marks that were set beforehand. Its changes between like molecules are 52% off, and 23 of the 27 clear ones have the right sign. The other methods' mean errors are PBE0-D3(BJ) 14% (a miss), r²SCAN-D4 17% (a miss), ωB97M(2) 27% (a miss), CCSD(T) 9.9% on 18. CCSD(T)'s leaves out 2 cases with a free Cu atom or opposed spins, withheld by a rule made after this check showed that such values can be far off.", "check_of_the_search": "Of 139 random reactions that were searched again, with 2.5 times the effort and other random starts, 0 of 263 species and 2 of 32 saddles came out over 4 kJ/mol lower. The largest fall in a barrier was 41 kJ/mol (13%). The reaction enthalpies moved by a mean of 0.1 kJ/mol (0.04%). That leaves out 1 whose repeat hadn't ended.", "products_less_reactants": {"enthalpy_at_298_K_kJ_per_mol": {"ωB97M-V": 108.8, "PBE0-D3(BJ)": 122.8, "r²SCAN-D4": 128.8, "ωB97M(2)": 115.2, "CCSD(T)": 102.2}, "agreement": "The 5 values agree on its sign. They span 27 kJ/mol, or 24% of ωB97M-V's.", "its_parts_kJ_per_mol": {"ωB97M-V electronic energy": 114.3, "spin–orbit shift": 0.0, "PBE0-D3(BJ) zero-point energy": -7.5, "heating to 298 K": 2.0}, "PBE0-D3(BJ)_entropy_at_298_K_J_per_mol_K": 150, "ωB97M-V_Gibbs_energy_at_1_bar_kJ_per_mol": {"298 K": 64, "500 K": 33, "700 K": 2}, "D3(BJ)_dispersion's_part_of_PBE0's_value_kJ_per_mol": 11.5}, "the_broken_bond_in_PBE0-D3(BJ)": {"ligand": "CO", "distances_Å": {"Ru–C": 1.939}, "bond_order": 0.82, "relaxed_force_constant_N_per_m": 224, "ligand's_intrinsic_charge_e": -0.22, "ligand's_Bader_charge_e": -0.24, "electronic_energy_to_part_the_unrelaxed_fragments_kJ_per_mol": 184, "their_relaxation_afterwards_kJ_per_mol": {"the rest": -53, "the ligand": -2}}, "ceilings_on_the_rate": {"method": "A rough ceiling, as no path was searched: the equilibrium constant, times the rate at which the two products would rejoin if every collision of hard spheres 5 Å across did so, and at most kT/h. A barrier to rejoining, a change of spin or the need to line up makes the real rate lower, perhaps by powers of ten. It's the forward rate alone, in the high-pressure limit, so a small molecule at a reactor's pressure can be far slower, and a surface far faster. The rates aren't checked against measurements, and an error of 10 kJ/mol changes one 8-fold at 300 °C. The methods share their entropies, whose error can be tenfold too, and isn't in the spread.", "200 °C": {"log10_of_the_rate_per_s": {"ωB97M-V": 5.8, "PBE0-D3(BJ)": 4.3, "r²SCAN-D4": 3.6, "ωB97M(2)": 5.1, "CCSD(T)": 6.5}, "spread_across_methods_in_powers_of_ten": 2.9, "in_ωB97M-V": {"set_by": "the products' parting", "ΔH_kJ_per_mol": 107, "log10_of_the_prefactor_of_exp(−ΔH/RT)_per_s": 17.6}}, "300 °C": {"log10_of_the_rate_per_s": {"ωB97M-V": 7.9, "PBE0-D3(BJ)": 6.6, "r²SCAN-D4": 6.1, "ωB97M(2)": 7.3, "CCSD(T)": 8.5}, "spread_across_methods_in_powers_of_ten": 2.4, "in_ωB97M-V": {"set_by": "the products' parting", "ΔH_kJ_per_mol": 106, "log10_of_the_prefactor_of_exp(−ΔH/RT)_per_s": 17.6}}, "400 °C": {"log10_of_the_rate_per_s": {"ωB97M-V": 9.3, "PBE0-D3(BJ)": 8.2, "r²SCAN-D4": 7.8, "ωB97M(2)": 8.8, "CCSD(T)": 9.8}, "spread_across_methods_in_powers_of_ten": 2.1, "in_ωB97M-V": {"set_by": "the products' parting", "ΔH_kJ_per_mol": 105, "log10_of_the_prefactor_of_exp(−ΔH/RT)_per_s": 17.5}}}, "species": [{"species": "Ru(CO)4(py)", "name": "tetracarbonyl(pyridine)ruthenium", "formula": "C9H5NO4Ru", "spin": "singlet", "spins_tried": ["singlet", "triplet"], "starts_relaxed": {"by the learned potential": 30, "by DFT, until clearly higher": 6}, "in_PBE0-D3(BJ)": {"bonds_to_the_centre": [{"ligand": "CO", "count": 3, "distances_Å": {"Ru–C": 1.934}, "bond_order": 0.83, "relaxed_force_constant_N_per_m": 225, "ligand's_intrinsic_charge_e": -0.22}, {"ligand": "CO", "count": 1, "distances_Å": {"Ru–C": 1.872}, "bond_order": 1.02, "relaxed_force_constant_N_per_m": 336, "ligand's_intrinsic_charge_e": -0.07}, {"ligand": "py", "count": 1, "distances_Å": {"Ru–N": 2.177}, "bond_order": 0.32, "relaxed_force_constant_N_per_m": 145, "ligand's_intrinsic_charge_e": 0.21}], "angles_degrees": {"C–Ru–C": [90, 116, 122], "C–Ru–N": [87, 91, 92, 178]}, "centre's_charge_e": {"intrinsic": 0.53, "Bader": 0.76}, "dipole_moment_D": 6.92, "highest_filled_level_eV": -6.05, "orbital_gap_eV": 3.96, "zero_point_energy_kJ_per_mol": 326.6, "entropy_at_298_K_J_per_mol_K": 529, "strongest_harmonic_infrared_bands_[cm⁻¹,km/mol]": [[400, 121], [612, 128], [2051, 2722], [2078, 401], [2156, 514]], "atoms_Å": "Ru 0.000 0.000 0.000; C 1.897 0.359 0.121; O 3.010 0.617 0.169; C -0.686 -0.383 -1.767; O -1.085 -0.564 -2.825; C -1.148 0.020 1.563; O -1.828 0.048 2.481; C -0.322 1.823 -0.274; O -0.522 2.934 -0.436; C 1.320 -2.537 1.169; C 1.526 -3.868 1.473; C 0.660 -4.818 0.959; C -0.384 -4.388 0.159; C -0.523 -3.039 -0.098; N 0.316 -2.118 0.390; H 1.969 -1.769 1.564; H 2.357 -4.144 2.108; H 0.795 -5.869 1.179; H -1.095 -5.084 -0.266; H -1.334 -2.667 -0.708"}}, {"species": "Ru(CO)3(py)", "name": "tricarbonyl(pyridine)ruthenium", "formula": "C8H5NO3Ru", "spin": "singlet", "spins_tried": ["singlet", "triplet"], "starts_relaxed": {"by the learned potential": 30, "by DFT, until clearly higher": 3}, "in_PBE0-D3(BJ)": {"bonds_to_the_centre": [{"ligand": "CO", "count": 1, "distances_Å": {"Ru–C": 1.854}, "bond_order": 1.13, "relaxed_force_constant_N_per_m": 346, "ligand's_intrinsic_charge_e": -0.07}, {"ligand": "CO", "count": 2, "distances_Å": {"Ru–C": 1.899}, "bond_order": 1.0, "relaxed_force_constant_N_per_m": 256, "ligand's_intrinsic_charge_e": -0.16}, {"ligand": "py", "count": 1, "distances_Å": {"Ru–N": 2.151}, "bond_order": 0.32, "relaxed_force_constant_N_per_m": 139, "ligand's_intrinsic_charge_e": 0.18}], "angles_degrees": {"C–Ru–C": [88, 89, 140], "C–Ru–N": [93, 95, 172]}, "centre's_charge_e": {"intrinsic": 0.23, "Bader": 0.62}, "dipole_moment_D": 7.9, "highest_filled_level_eV": -5.92, "orbital_gap_eV": 3.71, "zero_point_energy_kJ_per_mol": 305.7, "entropy_at_298_K_J_per_mol_K": 481, "strongest_harmonic_infrared_bands_[cm⁻¹,km/mol]": [[440, 35], [715, 46], [2025, 1829], [2050, 775], [2129, 686]], "atoms_Å": "Ru 0.000 0.000 0.000; C -1.572 -0.815 -0.550; O -2.537 -1.347 -0.860; C -1.027 1.367 0.825; O -1.655 2.284 1.109; C 0.750 -0.427 -1.687; O 1.098 -0.491 -2.779; C 1.949 0.724 2.184; C 3.117 1.060 2.839; C 4.223 1.424 2.090; C 4.114 1.431 0.710; C 2.915 1.065 0.130; N 1.843 0.712 0.850; H 1.053 0.458 2.731; H 3.146 1.045 3.920; H 5.152 1.702 2.573; H 4.946 1.711 0.079; H 2.796 1.049 -0.944"}}, {"species": "CO", "name": "carbon monoxide", "formula": "CO", "smiles": "[C-]#[O+]", "spin": "singlet"}], "run_times": ["search over shapes, conformers and spins, with the learned potential OrbMol-v2, 3 runs (2 to 20 atoms): 11 to 188 s each on 4 vCPUs (AMD EPYC, Intel Xeon).", "PBE0-D3(BJ) relaxations and vibrations, in the DFT code (20 atoms): 1,104 s on 16 vCPUs (AMD EPYC).", "single points in four functionals, with PBE0's charges and bond orders, in the DFT code (20 atoms): 201 s on 16 vCPUs (AMD EPYC).", "PBE0-D3(BJ) relaxations and vibrations, in the DFT code (18 atoms): 1,001 s on 8 vCPUs (AMD EPYC).", "single points in four functionals, with PBE0's charges and bond orders, in the DFT code (18 atoms): 697 s on 8 vCPUs (AMD EPYC).", "PBE0-D3(BJ) relaxations and vibrations, in the DFT code (2 atoms): 6 s on 4 vCPUs (AMD EPYC).", "single points in four functionals, with PBE0's charges and bond orders, in the DFT code (2 atoms): 9 s on 4 vCPUs (AMD EPYC).", "PBE0 single points without and with spin–orbit coupling, in the DFT code, 2 runs (18 to 20 atoms): 37 to 39 s each on 8 vCPUs (AMD EPYC).", "CCSD(T) in a triple-zeta basis, and MP2 in a quadruple-zeta one, in the DFT code, 2 runs (18 to 20 atoms): 38 to 50 s each on one H200.", "PBE0 single points without and with spin–orbit coupling, in the DFT code (2 atoms): 3 s on 4 vCPUs (AMD EPYC).", "CCSD(T) in a triple-zeta basis, and MP2 in a quadruple-zeta one, in the DFT code (2 atoms): 3 s on 4 vCPUs (AMD EPYC).", "PBE0-D3(BJ) single points of the two unrelaxed fragments, in the DFT code (18 atoms): 66 s on 8 vCPUs (AMD EPYC)."]}